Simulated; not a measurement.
{"formula": "V2O5", "space_group": "P2_1/m", "property": "point defect", "of": {"defect": "O vacancy", "site": ["O", "2e", 0.6765, 0.25, 0.0038]}, "method": {"name": "HSE06 supercell at one k-point, with the atoms held where r²SCAN+rVV10 left them after a search in PBEsol, and corrected for its size", "program": "VASP 6.6.1, with our DFT code for the band gap and the permittivities, and pydefect 0.10.1 for the correction", "known_error": "Seven anion vacancies' levels were 0.5 eV from measured ones on average."}, "notes": ["In such a compound of V, HSE06's gap may be too wide as well as too narrow, and the levels' depths err with it.", "The remaining notes are on the crystal's structure and ground state.", "The measured crystal that matches it was made under high pressure, and may be only metastable at normal pressure.", "A real form can lie above another if it is made at high pressure or temperature. DFT can also misrank two forms, as r²SCAN puts rutile above anatase, and hcp Co above bcc.", "The gap in r²SCAN+rVV10 is typically 20 to 30% too narrow, by our tests."], "caution": "Some of these results are doubtful; see the notes after them.", "values": {"host_band_gap_eV": 2.89, "stable_charges": [2, 1, 0], "further_charges_may_be_stable": true, "transition_levels": [{"charges": "+2/+1", "above_valence_band_eV": 1.49, "below_conduction_band_eV": 1.4}, {"charges": "+1/0", "above_valence_band_eV": null, "below_conduction_band_eV": null}]}, "structure": {"cell": {"a": 6.261, "b": 3.537, "c": 7.043, "beta": 90.46}, "sites": [["V", "2e", 0.1953, 0.25, 0.4002], ["V", "2e", 0.742, 0.25, 0.2181], ["O", "2e", 0.0369, 0.25, 0.1983], ["O", "2e", 0.261, 0.25, 0.6958], ["O", "2e", 0.4397, 0.25, 0.3242], ["O", "2e", 0.6765, 0.25, 0.0038], ["O", "2e", 0.8542, 0.25, 0.5325]], "relaxed_in": "r²SCAN+rVV10", "starting_structure": "a measured one from the Crystallography Open Database"}, "ground_state": {"method": "r²SCAN+rVV10", "program": "our DFT code", "energy_above_hull_meV_per_atom": 16, "magnetic_order": "none"}, "notes_on_the_results": {"notes": ["Charges from +2 to 0 were calculated, in a supercell of 84 atoms whose images lie 10.0 Å apart. There, at one mean-value k-point, away from Γ, VASP relaxed seven defect structures with PBEsol, and then, with r²SCAN+rVV10, the best at each charge that the defect held. A relaxation stops, often at its first step in the second functional, once it is predicted to gain under 4 meV more in the first or 8 meV in the second, and that gain is counted. One that runs out of steps may have up to 50 meV left. The size correction (after Kumagai and Oba) uses a static permittivity of 6 to 48 by axis. Of three sites it is on the one that is lowest at a charge of +2, by 0.38 and 1.33 eV in PBEsol. Its other charges were started only there, and on another site its levels may differ. Of the five sites that O has, only three were calculated.", "VASP then ran HSE06 on two of the defect's structures and on the perfect cell, with the atoms held. Those are the states that were stable in r²SCAN or might become so, and the hybrid hasn't tested any other charge. The valence-band top is the perfect cell's highest level, moved by r²SCAN's step from its k-point to the true top, and the gap of 2.9 eV is HSE06's by our DFT code.", "As the Fermi level rises through the gap, the defect's charge goes from +2 to +1, then 0. (+2/+1) lies 1.49 eV above the valence-band top and 1.40 eV below the conduction-band bottom. (+1/0) isn't settled: at a charge of 0, a further electron may well be held like the one before it, but this method can't show by how much. It isn't known whether the defect can turn negative.", "Counting from the valence-band top, the study from r²SCAN+rVV10's energies, in the same gap, has (+2/+1) at 2.12 eV; (+1/0) not settled. That study's energy at a charge of +1 isn't plain r²SCAN's, whose self-interaction tends to spread a carrier. The trapped electron's energy is taken from its orbital, as calculated in the same structure without that carrier.", "At a charge of +2, its nearest V (at first 1.56 Å away) moves about 0.55 Å outwards. At a charge of +1, with one unpaired electron and 80% of the atoms' spin on one V, its nearest V (at first 1.56 Å away) moves about 0.45 Å outwards.", "At a charge of +2, HSE06 leaves a force of 1.6 eV/Å, net of any in the perfect cell, on an atom, so that state might gain up to some tenths of an eV by relaxing. With self-interaction taken out, the study in r²SCAN traps an electron 0.77 eV from the conduction-band bottom, at a charge of +1. Methods can differ by half an eV or more on such a carrier, even on one structure.", "The remaining notes are on the crystal's structure and ground state.", "The crystal lies 16 meV per atom above another structure of this formula, one from our own calculations in space group P4/n."]}, "run_times": {"this_property": ["Our DFT code, r²SCAN single point, 2 runs (14 atoms): 8 s (60 k-points) and 17 s (252 k-points) on 4 vCPUs.", "Our DFT code, r²SCAN single point with band energies (14 atoms, 60 k-points, bands at 137 k-points): 7 s on 16 vCPUs (AMD EPYC).", "Our DFT code, r²SCAN single point with band energies, 4 runs (14 atoms): from 6 s (60 k-points, bands at 10 k-points) to 11 s (108 k-points, bands at 4 k-points) on 4 vCPUs, summing to 37 s.", "Our DFT code, HSE06 single point with band energies (14 atoms, 72 k-points, bands at 6 k-points): 93 s on 16 vCPUs (AMD EPYC).", "Our DFT code, r²SCAN DFPT Γ-point phonons, permittivity and Born charges with their ground state (14 atoms, 96 k-points, further k-points of its own for the field's response): 23 s on 16 vCPUs (AMD EPYC).", "pydefect, finite-size charge corrections, 13 runs: 2 to 6 s each on 4 vCPUs (AMD EPYC), summing to 38 s.", "Its runs, timed or not, include those on the perfect crystal, and the semilocal search for the defect's structures."]}}